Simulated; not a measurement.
{"formula": "La2Ru12Si7", "space_group": "P-6", "property": "plasma frequency and Fermi velocity", "method": {"name": "r²SCAN", "program": "The DFT code and BoltzTraP2 26.3.1", "known_error": "In our tests on 28 metals, its plasma frequencies missed the measured ones by 13% in the median and were mostly too high, most of all in the magnets Fe and FeSn, at 1.7 and 2.6 times the measured."}, "notes": ["BoltzTraP2 interpolated the bands from 578 irreducible k-points. The sums over the Fermi surface are at 300 K, without spin–orbit coupling. The plasma frequency is Drude's, unscreened. All electrons are taken to have one mean free path λ, which isn't calculated. Correlations that make electrons heavier are left out."], "values": {"plasma_frequency_eV": 2.02, "rms_fermi_velocity_1e5_m_per_s": 1.67, "resistivity_times_mean_free_path_1e-16_ohm_m2": 22.2, "lowest_plasma_frequency_eV": 1.37, "highest_plasma_frequency_eV": 2.91, "resistivity_times_mean_free_path_along_best_axis_1e-16_ohm_m2": 11.6, "resistivity_times_mean_free_path_along_worst_axis_1e-16_ohm_m2": 40.8}, "structure": {"cell": {"a": 9.621, "c": 3.971}, "sites": [["La", "1a", 0, 0, 0], ["La", "1d", "1/3", "2/3", 0.5], ["Ru", "3j", 0.098, 0.3953, 0], ["Ru", "3j", 0.3941, 0.2052, 0], ["Ru", "3k", 0.0479, 0.7649, 0.5], ["Ru", "3k", 0.5614, 0.1277, 0.5], ["Si", "1e", "2/3", "1/3", 0], ["Si", "3j", 0.0632, 0.6271, 0], ["Si", "3k", 0.2778, 0.0398, 0.5]], "relaxed_in": "r²SCAN", "starting_structure": "a calculated one from the Alexandria database"}, "ground_state": {"method": "r²SCAN", "program": "dft", "energy_above_hull_meV_per_atom": 63, "magnetic_order": "none"}, "notes_on_the_results": {"notes": ["The plasma frequency is 1.37 eV in the ab plane and 2.91 along c, with a root mean square of 2.02. On their own k-mesh, these sums have 0.85 states per eV and atom at the Fermi level.", "The resistivity times λ is 40.8 × 10⁻¹⁶ Ω m² in the ab plane and 11.6 along c, with a harmonic mean of 22.2."]}, "run_times": {"this_property": ["r²SCAN single point with band energies, 7 runs (21 atoms, 160 k-points): from 19 s (bands at 35 k-points) to 3.0 min (bands at 320 k-points) on 16 vCPUs, summing to 9.3 min.", "BoltzTraP2, band interpolation and Boltzmann transport, 4 runs (21 atoms): from 3 s (12 bands, 35 irreducible k-points) to 6 s (14 bands, 578 irreducible k-points) on 4 vCPUs (Intel Xeon), summing to 18 s.", "Together these used 2.5 vCPU-hours."]}}